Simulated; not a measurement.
{"formula": "CrCo3", "space_group": "I4/mmm", "property": "magnetocrystalline anisotropy and orbital moments", "method": {"name": "r²SCAN with spin–orbit coupling, in the projected form, by second variation, summed by tetrahedra, without the spins' canting", "program": "dft", "known_error": "On 20 ferromagnetic metals in our tests, given their measured structures and orders, it had the measured easy direction for 16 and the anisotropy constant within a factor of two for 10, but another order can reverse its sign. r²SCAN has no unique form for spins that can tilt. On 60 random magnets with small cells, in the DFT code but with smearing, older PAW data and coarser k-meshes, the spin–orbit part in its multicollinear form, which we trust less, differed from the projected form's by a median of 21%, and had the other sign for 6."}, "notes": ["In the calculated order, spins are opposed in all of the Co2–Cr pairs at 2.50 Å and in all of the Co3–Cr pairs at 2.50 Å. An element's sites are numbered as they come in the structure. The real crystal's pattern can be another.", "The anisotropy is for 0 K, and includes the dipolar energy. We haven't tested the orbital moments against measurements.", "The remaining notes are on the crystal's structure and ground state.", "r²SCAN puts the magnetic metals Cr, Fe and Co too low in energy beside many of their compounds, so one that has been made can seem unstable, most of all where that element is among its competing phases.", "r²SCAN can give a metal moments that are too large, or that the real one lacks, and can choose the wrong order."], "caution": "The crystal's structure or ground state is in some doubt; see the notes after the results.", "values": {"anisotropy_constant_MJ_per_m3": -0.16, "anisotropy_energy_meV_per_magnetic_atom": -0.011, "easy_plane_at_right_angles_to": "c", "direction_is_clear_of_the_k_point_error": true, "field_that_turns_it_out_of_the_plane_T": 1.2, "spin_magnetisation_T": 0.33, "orbital_moments_μB": {"spins along c": {"Cr": -0.002, "Co1": 0.071, "Co2": 0.075, "Co3": 0.071}, "spins along a": {"Cr": -0.002, "Co1": 0.068, "Co2": 0.079, "Co3": 0.074}}}, "structure": {"cell": {"a": 3.537, "c": 14.248}, "sites": [["Cr", "4e", 0, 0, 0.1258], ["Co", "4c", 0, 0.5, 0], ["Co", "4d", 0, 0.5, 0.25], ["Co", "4e", 0, 0, 0.3773]], "relaxed_in": "r²SCAN", "starting_structure": "a calculated one from the Alexandria database"}, "ground_state": {"method": "r²SCAN", "program": "dft", "energy_above_hull_meV_per_atom": 173, "magnetic_order": "ferrimagnetic"}, "notes_on_the_results": {"notes": ["Spin–orbit coupling is added to the collinear state by second variation. In r²SCAN the spin moments within atomic spheres are Cr −2.83, Co1 1.46, Co2 1.63, Co3 1.52 μB. The magnetic atoms are taken to be those of Cr, Co1, Co2 and Co3.", "The spins lie in the plane at right angles to c. Along c they cost 0.0108 meV per magnetic atom more, so K = −0.155 MJ/m³, to within about 0.011 from the k-points and how they are summed.", "In meV per magnetic atom, the energy along a less that along c is made of −0.0056 from spin–orbit coupling in second variation with smearing, −0.0009 from removing the smearing and −0.0043 from the dipolar fields between the atoms (without a sample's shape). Half the change in each element's spin–orbit energy is Cr −0.0048, Co −0.0005. That splits what two elements cause together equally between them, and would add up to the first part if second order were exact.", "Orbital moments are means over a site's atoms, projected on orthogonalised (Löwdin) atomic orbitals, in second variation, and positive where parallel to the atom's spin.", "As a magnet it has no easy axis, and so no magnetic hardness.", "The dipolar part is summed over the spin density of the run without spin–orbit coupling. It leaves out each atom's field on itself, taking an atom to be all the points that lie nearest to it. With touching spheres as the atoms, it would be −0.0042 meV per magnetic atom, in place of −0.0043.", "In its projected form, r²SCAN sees the spin density only along the direction that is being tested, so a tilt of the spins away from that direction has no exchange field. Symmetry lets the spins cant when they lie along some of these directions. The projected form leaves out the energy of that canting, which can exceed the whole anisotropy, and reverse its sign.", "The finest k-mesh has 4,096 points. The directions' energies are summed on it by tetrahedra, which have no smearing but converge more slowly with the k-mesh. The density, the spin and orbital moments and the elements' shares have a Gaussian smearing of 0.1 eV. The PAW data and the cutoff, of 561 eV, are the defaults of the DFT code.", "The remaining notes are on the crystal's structure and ground state.", "Another structure of this formula, one from the Materials Project in space group P6_3/mmc, lies 33 meV per atom below the crystal."]}, "run_times": {"this_property": ["r²SCAN single point (8 atoms, 512 k-points, spin-polarised): 42 s on 4 vCPUs (Intel Xeon).", "NumPy and SciPy, dipolar sum over the spin density: 6 s on 4 vCPUs (Intel Xeon).", "r²SCAN single point with force-theorem magnetic anisotropy, continued from the converged state, 2 runs (8 atoms, 512 k-points, spin-polarised): 93 s and 5.2 min (4,096-point k-mesh for the non-self-consistent bands) on 4 vCPUs (Intel Xeon).", "Together these used 30 vCPU-minutes."]}}